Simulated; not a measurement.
{"formula": "W2Rh3Ir3", "space_group": "P-6m2", "property": "Bader charges", "method": {"name": "r²SCAN, with Bader's analysis of the density", "program": "our DFT code", "known_error": "In our tests on over 100 crystals, our DFT code's and VASP's mean charges of an element differed by 0.01 e in the median, and by about 0.3 e at most, in perchlorates, where our DFT code's match a calculation with all the electrons."}, "notes": ["A Bader charge is not an oxidation state: in a salt it's usually smaller, and in an alloy it also counts how the atoms share the space.", "Our own script averages the atoms' charges, and gives any maximum of the density on a bond between two like atoms of a non-metal or metalloid to those atoms.", "Electrons between the atoms, as in an electride, count as an atom's unless the density has a maximum there.", "The values leave out spin–orbit coupling."], "values": {"mean_charges_e": {"W": 1.24, "Rh": -0.28, "Ir": -0.55}, "mean_basin_volumes_Å3": {"W": 12.5, "Rh": 14.0, "Ir": 15.7}}, "structure": {"cell": {"a": 5.486, "c": 4.371}, "sites": [["W", "1a", 0, 0, 0], ["W", "1d", "1/3", "2/3", 0.5], ["Rh", "3j", 0.4997, 0.5003, 0], ["Ir", "3k", 0.8325, 0.1675, 0.5]], "relaxed_in": "r²SCAN", "starting_structure": "a calculated one from the Open Quantum Materials Database"}, "ground_state": {"method": "r²SCAN", "program": "our DFT code", "energy_above_hull_meV_per_atom": 0, "magnetic_order": "none"}, "run_times": {"this_property": ["Our DFT code, r²SCAN single point with Bader charges (8 atoms, 891 k-points): 46 s on 4 vCPUs (Intel Xeon)."]}}